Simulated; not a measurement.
{"fragment": "BN(CH3)2", "formula": "BC2H6N", "face": "Mo(110)", "about": "Part of a network of reactions for the thermal atomic layer deposition of Mo on itself. The slab was cut from the crystal at rev-vdW-DF2's lattice (a = 3.149 Å), and is 6.7 Å thick, with its lowest 50% of atoms held. In rev-vdW-DF2's tests of this slab with Cl, CO and an adatom, a finer k-mesh than the energies' moved an energy of adsorption by up to 0.03 eV (1.5%), a wider cell (where the site was the same) by 0.02 eV (0.8%), and more held layers by 0.02 eV (0.9%), where the percentages are of those energies' mean size. ", "method": "Plane-wave PAW DFT. rev-vdW-DF2 made the structures and vibrations, from starts that learned potentials proposed, and r²SCAN+rVV10, optB88-vdW and RPBE are single points on those structures. optB88-vdW is close kin to rev-vdW-DF2, so their agreement shows little, and RPBE has no dispersion, so it binds large fragments too weakly. A star marks what is adsorbed. Each fragment is alone in its cell on a clean face, where a film that grows is crowded and rough. Energies are electronic, with no zero-point energy unless they say so. The slab is Mo64, with its lowest 32 atoms held, in a cell of 1.12 nm² by 25 Å, with a dipole correction. Its k-mesh is 2×2 shifted for structures and 3×3 for energies, which are extrapolated from a Gaussian smearing of 0.2 eV. Each energy had a search for lower electronic states. rev-vdW-DF2's also tested for a magnet, and the other methods have spin only where it found one. Free molecules and solids were relaxed in rev-vdW-DF2 too, in cells and meshes of their own, and each method has one cutoff for them and the slab. Atoms count as bonded within 1.22 times the sum of their covalent radii plus 0.1 Å, and hollows of different stacking aren't told apart. Wavenumbers are with the slab held still, so by the reduced mass the stretch of a bond to one of its atoms is too low, by up to about half where that atom is much the lighter.", "search": "The learned potential PET-MAD relaxed 112 starts, which were made by docking it at random sites. It then tried 64 changes to the lowest. Another learned potential relaxed 144 more starts. DFT relaxed 4 of the proposed structures.", "known_errors": ["Against 9 binding energies of H, O and small molecules on Ru, Rh and Ir, derived from measurements, the mean absolute error was 0.33 eV (29% of the mean size) in rev-vdW-DF2, 0.49 (43%) in r²SCAN+rVV10, 0.33 (29%) in optB88-vdW and 0.29 (25%) in RPBE. In rev-vdW-DF2, all of them were too strong. RPBE's error is mostly that of NH₃ and two alkanes, which it binds too weakly or not at all. In rev-vdW-DF2, 7 differences between them of over 0.2 eV (0.61 on average) were 25% off, and 100% had the right sign. So rev-vdW-DF2 missed our pass mark (0.2 eV and 25%, with differences under 50% off and 85% right in sign). Trends between faces are barely tested. No measured case had a halogen, a precursor or a large ligand, or was on Mo or a compound.", "A random 75 early fragments were searched again, about three times as hard and from another seed. In rev-vdW-DF2 that found a state over 0.1 eV lower (3% of a mean formation energy) in 6 of them, by at most 0.8 eV. The larger ones among them had had about 50 to 65 starts on PET-MAD, where later ones have 112."], "formation_energy_eV": {"reaction": "BH3(g) + NH3(g) + 2 CH4(g) → BN(CH3)2* + 4 H2(g)", "rev-vdW-DF2": -0.91, "r²SCAN+rVV10": -0.8, "optB88-vdW": -0.84, "RPBE": 0.41, "range": "1.32 eV, 178% of their mean size (0.11 eV without RPBE)", "signs": "differ, but only by RPBE's"}, "in_rev-vdW-DF2": {"bonded": "B to 4 Mo; N to 1 Mo", "bonds_to_the_slab_Å": {"B1–Mo(s)": [2.12, 2.23, 2.65, 2.66], "N2–Mo(s)": [2.43]}, "own_bonds_Å": {"B1–N2": 1.45, "N2–C3": 1.48, "N2–C7": 1.48}, "bader_charge_e": -0.55, "bader_charges_e": {"B1": 0.19, "N2": -1.42, "C3": 0.31, "C7": 0.31}, "work_function_eV": {"clean": 4.84, "with_it": 4.21}, "d_band_centre_of_the_bonded_atoms_when_clean_eV": -0.21, "largest_move_of_a_slab_atom_Å": 0.08, "wavenumbers_cm-1": "64 92 95 193 204 209 220 351 433 442 498 838 1006 1061 1069 1121 1122 1286 1379 1408 1410 1427 1427 1449 2901 2904 2971 2973 2994 2995", "poses_and_their_eV_above_it_on_the_structures_mesh": [["B to 4 Mo; N to 1 Mo", 0.0], ["B to 4 Mo; N to 1 Mo", 0.21]], "structure_Å": "B1 0.00 0.00 1.51; N2 -0.65 -0.92 2.43; C3 -1.83 -0.50 3.20; H4 -2.39 0.27 2.66; H5 -2.49 -1.37 3.38; H6 -1.51 -0.09 4.18; C7 0.14 -1.89 3.21; H8 -0.45 -2.81 3.38; H9 1.06 -2.16 2.66; H10 0.42 -1.45 4.18; Mo(s) -1.82 1.24 0.04; Mo(s) -0.97 -1.38 0.06; Mo(s) 0.89 1.25 0.05; Mo(s) 1.78 -1.31 0.04"}, "run_times": ["a search for a fragment's poses with the learned potential PET-MAD (74 atoms): 231 s on 16 vCPUs (AMD EPYC).", "relaxations with a learned potential, and not DFT (74 atoms): 25 s on one shared H100.", "rev-vdW-DF2 relaxation of a slab, 5 runs (64 to 74 atoms): 29 to 491 s each on 16 vCPUs (AMD EPYC).", "rev-vdW-DF2 single point on a slab, with a search for lower electronic states, 3 runs (64 to 74 atoms): 20 to 349 s each on 16 vCPUs (AMD EPYC).", "r²SCAN+rVV10 single point on a slab, with a search for lower electronic states, 2 runs (64 to 74 atoms): 166 to 209 s each on 16 vCPUs (AMD EPYC).", "optB88-vdW single point on a slab, with a search for lower electronic states, 2 runs (64 to 74 atoms): 41 to 61 s each on 16 vCPUs (AMD EPYC).", "RPBE single point on a slab, with a search for lower electronic states, 2 runs (64 to 74 atoms): 45 to 58 s each on 16 vCPUs (AMD EPYC).", "rev-vdW-DF2 force constants of an adsorbate by finite differences in the DFT code, 2 runs (74 atoms): 581 to 707 s each on 16 vCPUs (AMD EPYC)."]}